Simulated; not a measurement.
{"material": "amorphous As₁₆Sb₁₀Te₄₈.₈Se₂₅.₂", "family": "chalcogenide glasses", "design": {"Ge": 0, "As": 16, "Sb": 10, "Si": 0, "Ga": 0, "chalcogens": {"Te": 66, "Se": 34}}, "nominal_atomic_percent": {"As": 16, "Sb": 10, "Te": 48.84, "Se": 25.16}, "method": "One small cell of this glass, which a learned potential quenched from the melt. r²SCAN-D3 in the DFT code relaxed the atoms without spin, in a cell whose volume the potential had set, and HSE06 was run on the result. A gap lies between a cell's highest filled and lowest empty levels at Γ. The gap without tail states leaves about four orbitals per hundred atoms out of each band. The formation energy is from the elements' crystals, with no correction. The quench is many orders of magnitude faster than any real melt's, and the glass has no hydrogen or pores, so a deposited film may be denser or lighter. This composition may crystallise or unmix when it is really melted. In tests r²SCAN-D3 lowered the potential's resting cells by 20 to 75 meV/atom, so the potential's structures are approximate. No glass with Sb and without Ge was compared with measurements. In such selenides this potential has given Sb four Se at 2.72 Å, where measured Ge–Ga–Sb–Se glasses have three at 2.58 Å, so this network may be its artefact.", "check_against_measurements": "None of these values has been checked against measurements.", "atoms_in_the_cell": {"As": 14, "Sb": 8, "Se": 20, "Te": 40}, "shows_crystalline_order": false, "formation_energy_ev_per_atom": 0.024, "r2scan_gap_ev": 0.741, "r2scan_gap_without_tail_states_ev": 1.136, "hse06_gap_ev": 1.072, "hse06_gap_without_tail_states_ev": 1.488, "relaxation": {"converged": true, "steps": 41, "energy_change_ev": -4.348, "largest_force_left_ev_per_angstrom": 0.045}, "structure_from_the_learned_potential": {"cubic_cell_side_angstrom": 13.944, "positions_angstrom": {"As": [[12.964, 5.371, 3.998], [5.172, 11.572, 0.771], [4.004, 0.152, 11.191], [4.105, 7.316, 8.4], [12.785, 13.329, 11.616], [9.966, 13.687, 9.436], [1.119, 13.388, 4.869], [5.12, 4.69, 6.277], [6.686, 9.596, 1.011], [1.259, 12.189, 2.683], [8.866, 3.382, 8.013], [13.514, 7.392, 7.869], [0.161, 7.539, 4.571], [13.236, 10.947, 5.253]], "Sb": [[9.987, 12.501, 5.989], [1.352, 2.353, 9.734], [12.563, 6.817, 11.358], [0.909, 2.907, 5.55], [11.955, 10.242, 12.84], [3.149, 8.806, 2.197], [9.751, 3.762, 0.358], [6.521, 6.386, 13.349]], "Se": [[0.543, 6.153, 9.691], [11.666, 8.35, 9.236], [6.13, 6.658, 7.279], [1.927, 0.039, 1.19], [7.66, 0.369, 9.715], [12.087, 8.711, 5.287], [0.054, 8.665, 12.522], [10.413, 13.902, 11.814], [12.23, 11.901, 7.193], [4.5, 5.376, 4.043], [12.411, 11.226, 10.482], [1.938, 1.113, 11.951], [0.199, 0.311, 8.533], [13.339, 1.03, 4.403], [1.113, 4.328, 3.401], [8.79, 4.013, 5.683], [3.211, 11.154, 3.574], [5.928, 8.436, 11.628], [13.227, 12.304, 13.773], [12.819, 4.436, 6.237]], "Te": [[7.055, 10.558, 8.152], [12.486, 5.359, 0.559], [2.417, 12.907, 7.986], [3.211, 10.194, 13.646], [6.859, 6.306, 3.149], [7.052, 12.436, 4.052], [3.205, 9.003, 6.585], [8.306, 8.702, 10.849], [6.616, 12.585, 12.73], [6.898, 3.732, 1.188], [3.01, 11.715, 10.503], [12.662, 3.054, 11.112], [2.506, 6.392, 12.304], [6.474, 9.123, 3.599], [4.033, 1.121, 2.202], [9.924, 1.652, 3.613], [6.718, 4.577, 11.142], [8.82, 11.141, 0.876], [11.09, 1.879, 8.186], [0.325, 8.445, 2.114], [5.571, 12.228, 6.438], [9.333, 7.366, 13.239], [1.011, 9.65, 8.078], [3.647, 5.877, 0.789], [10.143, 6.11, 8.588], [10.268, 1.019, 0.91], [9.126, 9.825, 6.496], [10.49, 9.692, 2.598], [7.314, 1.231, 7.319], [9.771, 6.779, 2.341], [9.58, 3.733, 11.488], [4.043, 1.372, 8.745], [2.769, 5.239, 7.35], [3.807, 4.47, 10.808], [11.571, 12.236, 3.536], [9.796, 6.391, 5.822], [5.991, 1.318, 13.373], [7.147, 1.33, 3.697], [0.023, 3.265, 13.548], [3.497, 0.856, 4.94]]}}, "structure_relaxed_by_dft": {"cubic_cell_side_angstrom": 13.944, "positions_angstrom": {"As": [[12.933, 5.356, 3.42], [5.205, 11.566, 0.983], [3.922, 0.308, 11.355], [4.189, 7.176, 8.481], [12.356, 13.775, 12.413], [9.849, 13.614, 9.482], [1.185, 13.639, 4.925], [5.402, 4.527, 6.423], [6.636, 9.529, 1.13], [1.28, 12.371, 2.814], [8.738, 3.362, 8.128], [13.804, 7.37, 7.664], [0.117, 7.485, 4.099], [13.343, 10.71, 5.344]], "Sb": [[10.134, 12.288, 6.299], [1.396, 2.612, 10.002], [12.575, 6.902, 10.987], [0.813, 3.225, 5.487], [11.749, 10.573, 11.735], [2.734, 8.94, 2.042], [9.713, 3.495, 0.371], [6.807, 6.872, 13.383]], "Se": [[0.653, 6.063, 9.606], [11.796, 8.193, 8.73], [6.211, 6.656, 7.259], [1.98, 0.083, 1.239], [7.524, 0.321, 9.662], [12.237, 8.505, 5.358], [13.832, 9.069, 11.725], [9.928, 13.769, 11.903], [12.451, 11.639, 7.358], [4.662, 5.128, 4.239], [12.987, 12.51, 10.462], [1.781, 1.083, 12.098], [0.575, 0.744, 8.348], [13.371, 1.245, 4.504], [1.202, 4.381, 3.172], [8.52, 3.87, 5.77], [3.142, 11.102, 3.593], [6.224, 8.729, 11.658], [12.385, 11.818, 13.916], [12.551, 4.652, 5.724]], "Te": [[7.526, 10.134, 8.561], [13.458, 6.091, 0.242], [2.613, 13.159, 7.82], [3.256, 10.376, 13.624], [6.883, 6.102, 3.239], [7.271, 12.159, 4.207], [3.414, 8.809, 6.586], [8.213, 7.759, 10.174], [6.664, 12.455, 12.967], [6.985, 3.442, 1.029], [3.443, 11.948, 10.108], [12.251, 3.06, 11.103], [2.049, 7.027, 13.274], [6.324, 8.865, 3.626], [4.098, 1.159, 2.114], [9.877, 1.648, 3.589], [6.595, 4.957, 11.079], [8.878, 10.941, 1.015], [10.897, 1.838, 8.254], [13.829, 9.114, 2.061], [5.89, 12.197, 6.678], [9.655, 7.254, 13.084], [1.191, 9.685, 7.931], [3.962, 5.497, 0.523], [10.179, 5.662, 8.528], [10.209, 0.757, 0.99], [9.018, 9.627, 6.321], [10.296, 9.388, 2.867], [6.996, 0.798, 7.226], [9.84, 6.705, 1.909], [9.16, 3.482, 11.486], [4.197, 2.156, 9.453], [3.002, 4.94, 7.62], [4.137, 3.925, 12.066], [11.489, 12.1, 3.864], [9.403, 6.346, 5.864], [5.854, 1.274, 13.248], [7.17, 0.917, 3.469], [13.347, 3.39, 13.662], [3.317, 1.262, 4.861]]}}, "run_times": ["a learned potential's quench at 0.5 K/ps in LAMMPS, 4 melts to a run, 4 runs (399 to 401 atoms): 4,709 to 5,211 s each on 4 vCPUs (AMD EPYC).", "a learned potential's quench of 6 small cells in LAMMPS (78 atoms): 169 s on 4 vCPUs (AMD EPYC).", "r²SCAN-D3 relaxation, 6 runs (78 to 82 atoms): 190 to 828 s each on 16 vCPUs (Intel Xeon).", "r²SCAN-D3 single point, 6 runs (78 to 82 atoms): 15 to 31 s each on 16 vCPUs (Intel Xeon).", "HSE06 single point, 6 runs (78 to 82 atoms): 45 to 78 s each on 16 vCPUs (Intel Xeon)."]}